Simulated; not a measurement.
{"formula": "RbAg2YCl6", "space_group": "R3", "property": "electric field gradients and quadrupole couplings", "method": {"name": "r²SCAN+rVV10", "program": "dft", "known_error": "In our tests on 74 crystals, 83 quadrupole couplings of various elements lay typically 10% from the measured ones, and within 25% four times in five, though small ones can be far off."}, "notes": ["The gradients are for atoms at rest. Vzz is the tensor's principal value of largest size. A coupling is the size of eQVzz/h, for the isotope's tabulated quadrupole moment Q (Stone, IAEA, INDC(NDS)-0833, 2021). A site's number counts its element's sites in the structure's order.", "The remaining notes are on the crystal's structure and ground state.", "r²SCAN+rVV10 puts Cu's and Ag's filled d levels too high, so such a compound's gap is typically 1 to 2 eV too narrow, and can close."], "values": {"sites": {"Rb": {"Vzz_1e21_V_per_m2": 2.96, "asymmetry": 0.0, "isotope": "87Rb", "quadrupole_coupling_size_MHz": 9.56, "highest_NQR_line_MHz": 4.78}, "Ag1": {"Vzz_1e21_V_per_m2": 0.53, "asymmetry": 0.0}, "Ag2": {"Vzz_1e21_V_per_m2": -0.54, "asymmetry": 0.0}, "Y": {"Vzz_1e21_V_per_m2": -0.65, "asymmetry": 0.0}, "Cl1": {"Vzz_1e21_V_per_m2": -5.48, "asymmetry": 0.58, "Vzz_axis": "at 86° to its shortest bond (to Y)", "isotope": "35Cl", "quadrupole_coupling_size_MHz": 10.8, "highest_NQR_line_MHz": 5.7}, "Cl2": {"Vzz_1e21_V_per_m2": -4.51, "asymmetry": 0.69, "Vzz_axis": "at 89° to its shortest bond (to Y)", "isotope": "35Cl", "quadrupole_coupling_size_MHz": 8.91, "highest_NQR_line_MHz": 4.8}}}, "structure": {"cell": {"a": 7.002, "c": 19.203}, "sites": [["Rb", "3a", 0, 0, 0], ["Ag", "3a", 0, 0, 0.1974], ["Ag", "3a", 0, 0, 0.7209], ["Y", "3a", 0, 0, 0.529], ["Cl", "9b", 0.0051, 0.3279, 0.4577], ["Cl", "9b", 0.1013, 0.7574, 0.2846]], "relaxed_in": "r²SCAN+rVV10", "starting_structure": "a calculated one from the Alexandria database"}, "ground_state": {"method": "r²SCAN+rVV10", "program": "dft", "energy_above_hull_meV_per_atom": 51, "magnetic_order": "none"}, "notes_on_the_results": {"notes": ["By Löwdin's projections, Cl1's p orbital along the axis of Vzz holds 1.91 electrons, and the two across it 1.83 each on average; Cl2's p orbital along the axis of Vzz holds 1.91 electrons, and the two across it 1.83 each on average. These counts move charge from anions to cations, so they compare only between sites with like neighbours, and to about 0.03 electron. In our tests an imbalance of under 0.2 electron followed the gradient poorly."]}, "run_times": {"this_property": ["r²SCAN+rVV10 single point with electric field gradients (10 atoms, 162 k-points): 50 s on 4 vCPUs (Intel Xeon).", "r²SCAN+rVV10 single point (10 atoms, 162 k-points): 51 s on 4 vCPUs (Intel Xeon).", "Together these used 6.7 vCPU-minutes."]}}